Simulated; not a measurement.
{"material": "Sr(111) on Ga₂O₃(100) (β-gallia structure)", "family": "metal films on ceramics with which they would react", "design": {"metal": "Sr(111)", "substrate": "Ga2O3(100)"}, "interface": "Sr(111) on Ga₂O₃(100) (β-gallia structure)", "metal_structure": "fcc", "model": "A clean film on a clean face, at 0 K. It is strained to a common cell with at least six of its atoms to a layer, and never to a smaller one or a multiple of that, even where the two lattices match, so it usually meets the face at many different sites. The work of adhesion is the work to part them, or twice the metal's surface energy if that is less. The contact angle follows from it by the Young–Dupré equation.", "method": "r²SCAN+rVV10 with PAW at 450 eV, in the DFT code. The learned potential PET-MAD searched for the face's reconstruction and the film's placing, and DFT relaxed the lowest that it found, with the ceramic's lower half held and the film's outer layers rigid. There is no dipole correction. Each material's crystal and surface energy, and an insulator's band edges, were calculated once beforehand, and aren't among this design's timed runs.", "check_against_measurements": {"summary": "This method failed its check. On 45 pairs that would react, changes in the work of adhesion were 1.3 J/m² from those of liquid drops, mostly read at second hand, where 0.45 was allowed and predicting none gives 0.94. Under half of the large changes had the right sign. The drops' works were divided by 0.78, for temperature. A real drop lies on the products of its reaction, while this film lies on the unreacted crystal. The angle was not scored, and the height and any barrier are unchecked.", "properties": {}}, "warnings": ["A barrier below about 1 eV may be no barrier at all, since r²SCAN's Fermi level stops near its own conduction edge, which lies up to 0.8 eV below HSE06's."], "caution": "Some of these results are doubtful; see the notes after them.", "work_of_adhesion_J_per_m2": 0.86, "work_to_part_J_per_m2": 1.45, "work_to_part_before_sides_relax_J_per_m2": 3.62, "work_to_part_by_PET_MAD_J_per_m2": 1.27, "given_back_as_sides_relax_J_per_m2": {"film": 0.08, "ceramic": 2.09}, "contact_angle_degrees": 0, "metal_surface_energy_J_per_m2": 0.43, "ceramic_surface_energy_mean_of_both_faces_J_per_m2": 0.88, "first_layer_above_highest_ceramic_atom_angstrom": 1.23, "first_layer_to_nearest_ceramic_atom": {"Sr–O": {"least_angstrom": 2.38, "mean_angstrom": 2.51, "film_atoms": 6, "film_atoms_near_the_least": 6, "near_means_within_angstrom": 0.35}, "Sr–Ga": {"least_angstrom": 2.99, "mean_angstrom": 3.11, "film_atoms": 6, "film_atoms_near_the_least": 6, "near_means_within_angstrom": 0.35}}, "in_the_top_angstrom_of_a_cell_of_the_bare_face": "2 O and 2 Ga", "area_angstrom2": 87.8, "film_principal_strains": [-0.0123, -0.0695], "angle_as_laid_between_film_shortest_in_plane_bond_and_face_shortest_repeat_degrees": 13.4, "k_mesh": [3, 3, 1], "electron_barrier_with_HSE06_edges_eV": -0.31, "ceramic_HSE06_gap_on_its_mesh_eV": 4.26, "barrier_range_over_the_middle_atoms_eV": 1.0, "barrier_definition": "The bulk's HSE06 conduction edge, lined up on the electrostatic potential at the slab's middle atoms, less the slab's r²SCAN+rVV10 Fermi level. The range is the span of those atoms' line-ups. That span is between single sites of a thin, relaxed slab, and isn't the mean's error. In 173 test designs the innermost atoms alone moved the mean by at most about 0.25 eV.", "bulk_HSE06_and_r2SCAN_edges_seconds_on_16_CPUs": 66, "crystals": ["Ga₂O₃ is indexed in C2/m, with a = 12.210 Å, b = 3.032 Å, c = 5.794 Å, β = 103.8°, as DFT relaxed it."], "structure_relaxed_by_PET_MAD": {"cell_angstrom": [[-6.065, 5.794, 0.0], [-9.097, -5.794, 0.0], [0.0, 0.0, 34.114]], "elements": ["O", "O", "O", "O", "O", "O", "O", "O", "O", "O", "Ga", "Ga", "Ga", "Ga", "Ga", "Ga", "Ga", "Ga", "Ga", "Ga", "O", "O", "O", "O", "O", "O", "O", "O", "O", "O", "Ga", "Ga", "Ga", "Ga", "Ga", "Ga", "Ga", "Ga", "Ga", "Ga", "O", "O", "O", "O", "O", "O", "O", "O", "O", "O", "O", "O", "O", "O", "O", "O", "O", "O", "O", "O", "Ga", "Ga", "Ga", "Ga", "Ga", "Ga", "Ga", "Ga", "Ga", "Ga", "O", "O", "O", "O", "O", "O", "O", "O", "O", "O", "Ga", "Ga", "Ga", "Ga", "Ga", "Ga", "Ga", "Ga", "Ga", "Ga", "O", "O", "O", "O", "O", "O", "O", "O", "O", "O", "Sr", "Sr", "Sr", "Sr", "Sr", "Sr", "Sr", "Sr", "Sr", "Sr", "Sr", "Sr", "Sr", "Sr", "Sr", "Sr", "Sr", "Sr", "Sr", "Sr", "Sr", "Sr", "Sr", "Sr"], "positions_angstrom": [[-6.066, -0.172, 5.5], [-3.034, -0.172, 5.5], [-6.066, 5.622, 5.5], [-12.13, -0.172, 5.5], [-9.098, -0.172, 5.5], [-6.063, -2.681, 5.521], [-9.095, 3.113, 5.521], [-6.063, 3.113, 5.521], [-12.127, -2.681, 5.521], [-9.095, -2.681, 5.521], [-4.549, -1.424, 5.765], [-7.582, 4.37, 5.765], [-13.646, -1.424, 5.765], [-10.614, -1.424, 5.765], [-7.582, -1.424, 5.765], [-12.128, 1.465, 6.404], [-9.096, 1.465, 6.404], [-6.063, 1.465, 6.404], [-3.031, 1.465, 6.404], [-9.096, -4.329, 6.404], [-10.612, 1.456, 7.475], [-7.58, 1.456, 7.475], [-4.548, 1.456, 7.475], [-10.612, -4.338, 7.475], [-7.58, -4.338, 7.475], [-4.548, -1.391, 7.658], [-7.58, 4.403, 7.658], [-13.644, -1.391, 7.658], [-10.612, -1.391, 7.658], [-7.58, -1.391, 7.658], [-6.064, -1.428, 8.669], [-3.032, -1.428, 8.669], [-6.064, 4.366, 8.669], [-12.128, -1.428, 8.669], [-9.096, -1.428, 8.669], [-10.613, 1.556, 9.451], [-7.581, 1.556, 9.451], [-4.548, 1.556, 9.451], [-10.613, -4.239, 9.451], [-7.581, -4.239, 9.451], [-6.064, -3.031, 9.529], [-9.097, 2.764, 9.529], [-6.064, 2.764, 9.529], [-3.032, 2.764, 9.529], [-9.097, -3.031, 9.529], [-12.129, 0.158, 9.618], [-9.097, 0.158, 9.618], [-6.064, 0.158, 9.618], [-3.032, 0.158, 9.618], [-9.097, -5.636, 9.618], [-10.554, 1.345, 11.51], [-7.584, 1.352, 11.565], [-4.597, 1.342, 11.47], [-1.518, 1.307, 11.446], [-7.582, -4.497, 11.473], [-4.59, -1.256, 11.571], [-7.615, 4.494, 11.572], [-13.646, -1.242, 11.648], [-10.559, -1.208, 11.551], [-7.574, -1.198, 11.618], [-6.062, -0.007, 11.708], [-3.066, -0.072, 11.586], [-6.108, 5.697, 11.567], [-12.1, -0.04, 11.587], [-9.063, 0.01, 11.652], [-4.501, -2.848, 12.435], [-7.597, 2.935, 12.534], [-4.57, 2.9, 12.425], [-10.618, -2.859, 12.272], [-7.565, -2.863, 12.3], [-6.079, -2.981, 13.391], [-9.121, 3.014, 13.589], [-6.044, 2.919, 13.548], [-2.988, 2.951, 13.399], [-9.106, -2.926, 13.331], [-12.025, 0.05, 13.541], [-8.988, 0.091, 13.892], [-6.032, 0.046, 13.787], [-3.137, 0.209, 13.479], [-9.213, -5.83, 13.575], [-10.606, -0.062, 14.734], [-7.449, -0.134, 14.962], [-4.447, -0.078, 14.816], [-1.649, 0.19, 14.546], [-13.642, -0.055, 14.372], [-6.135, -3.193, 15.221], [-9.115, 3.155, 15.599], [-5.997, 3.135, 15.48], [-12.09, -2.882, 15.255], [-9.083, -2.978, 15.162], [-4.932, -1.778, 15.715], [-8.708, 5.077, 15.792], [-4.284, 4.325, 15.567], [-10.538, -1.656, 15.764], [-7.619, -1.93, 15.649], [-11.186, 1.166, 16.045], [-7.112, 0.438, 16.731], [-4.384, 1.654, 15.713], [-10.558, -4.087, 15.667], [-7.732, -4.382, 15.523], [-17.115, -1.024, 18.028], [-21.516, -1.61, 17.849], [-25.478, -2.924, 18.112], [-20.466, 1.712, 18.006], [-18.339, -4.795, 17.747], [-22.19, -5.735, 17.56], [-14.972, -1.543, 21.563], [-19.063, -2.508, 21.559], [-23.092, -3.488, 21.542], [-18.061, 1.328, 21.633], [-22.127, 0.386, 21.683], [-20.066, -6.376, 21.587], [-12.877, -2.154, 25.112], [-16.92, -3.119, 25.112], [-20.963, -4.085, 25.112], [-15.909, 0.744, 25.112], [-19.952, -0.222, 25.112], [-23.995, -1.188, 25.112], [-17.594, -0.866, 28.614], [-21.637, -1.832, 28.614], [-25.68, -2.797, 28.614], [-20.626, 2.031, 28.614], [-18.605, -4.729, 28.614], [-22.648, -5.694, 28.614]]}, "structure_relaxed_by_DFT": {"cell_angstrom": [[-6.065, 5.794, 0.0], [-9.097, -5.794, 0.0], [0.0, 0.0, 34.114]], "elements": ["O", "O", "O", "O", "O", "O", "O", "O", "O", "O", "Ga", "Ga", "Ga", "Ga", "Ga", "Ga", "Ga", "Ga", "Ga", "Ga", "O", "O", "O", "O", "O", "O", "O", "O", "O", "O", "Ga", "Ga", "Ga", "Ga", "Ga", "Ga", "Ga", "Ga", "Ga", "Ga", "O", "O", "O", "O", "O", "O", "O", "O", "O", "O", "O", "O", "O", "O", "O", "O", "O", "O", "O", "O", "Ga", "Ga", "Ga", "Ga", "Ga", "Ga", "Ga", "Ga", "Ga", "Ga", "O", "O", "O", "O", "O", "O", "O", "O", "O", "O", "Ga", "Ga", "Ga", "Ga", "Ga", "Ga", "Ga", "Ga", "Ga", "Ga", "O", "O", "O", "O", "O", "O", "O", "O", "O", "O", "Sr", "Sr", "Sr", "Sr", "Sr", "Sr", "Sr", "Sr", "Sr", "Sr", "Sr", "Sr", "Sr", "Sr", "Sr", "Sr", "Sr", "Sr", "Sr", "Sr", "Sr", "Sr", "Sr", "Sr"], "positions_angstrom": [[-6.066, -0.172, 5.5], [-3.034, -0.172, 5.5], [-6.066, 5.622, 5.5], [-12.13, -0.172, 5.5], [-9.098, -0.172, 5.5], [-6.063, -2.681, 5.521], [-9.095, 3.113, 5.521], [-6.063, 3.113, 5.521], [-12.127, -2.681, 5.521], [-9.095, -2.681, 5.521], [-4.549, -1.424, 5.765], [-7.582, 4.37, 5.765], [-13.646, -1.424, 5.765], [-10.614, -1.424, 5.765], [-7.582, -1.424, 5.765], [-12.128, 1.465, 6.404], [-9.096, 1.465, 6.404], [-6.063, 1.465, 6.404], [-3.031, 1.465, 6.404], [-9.096, -4.329, 6.404], [-10.612, 1.456, 7.475], [-7.58, 1.456, 7.475], [-4.548, 1.456, 7.475], [-10.612, -4.338, 7.475], [-7.58, -4.338, 7.475], [-4.548, -1.391, 7.658], [-7.58, 4.403, 7.658], [-13.644, -1.391, 7.658], [-10.612, -1.391, 7.658], [-7.58, -1.391, 7.658], [-6.064, -1.428, 8.669], [-3.032, -1.428, 8.669], [-6.064, 4.366, 8.669], [-12.128, -1.428, 8.669], [-9.096, -1.428, 8.669], [-10.613, 1.556, 9.451], [-7.581, 1.556, 9.451], [-4.548, 1.556, 9.451], [-10.613, -4.239, 9.451], [-7.581, -4.239, 9.451], [-6.064, -3.031, 9.529], [-9.097, 2.764, 9.529], [-6.064, 2.764, 9.529], [-3.032, 2.764, 9.529], [-9.097, -3.031, 9.529], [-12.129, 0.158, 9.618], [-9.097, 0.158, 9.618], [-6.064, 0.158, 9.618], [-3.032, 0.158, 9.618], [-9.097, -5.636, 9.618], [-10.562, 1.347, 11.476], [-7.582, 1.357, 11.522], [-4.586, 1.346, 11.444], [-1.52, 1.316, 11.418], [-7.586, -4.492, 11.44], [-4.586, -1.257, 11.534], [-7.611, 4.494, 11.53], [-13.646, -1.258, 11.591], [-10.563, -1.219, 11.52], [-7.57, -1.206, 11.573], [-6.058, -0.011, 11.722], [-3.061, -0.076, 11.596], [-6.103, 5.695, 11.58], [-12.104, -0.052, 11.591], [-9.064, 0.003, 11.686], [-4.5, -2.844, 12.419], [-7.599, 2.939, 12.514], [-4.567, 2.901, 12.427], [-10.631, -2.858, 12.282], [-7.568, -2.86, 12.293], [-6.078, -2.989, 13.363], [-9.12, 3.014, 13.566], [-6.05, 2.92, 13.522], [-2.992, 2.951, 13.406], [-9.107, -2.924, 13.311], [-12.044, 0.04, 13.51], [-8.991, 0.096, 13.801], [-6.021, 0.042, 13.726], [-3.113, 0.203, 13.462], [-9.21, -5.819, 13.549], [-10.602, -0.038, 14.687], [-7.446, -0.108, 14.903], [-4.442, -0.057, 14.798], [-1.636, 0.187, 14.561], [-13.648, -0.045, 14.386], [-6.143, -3.169, 15.202], [-9.129, 3.17, 15.594], [-6.024, 3.15, 15.463], [-12.097, -2.864, 15.284], [-9.084, -2.95, 15.151], [-4.931, -1.754, 15.657], [-8.73, 5.106, 15.788], [-4.29, 4.336, 15.554], [-10.516, -1.629, 15.694], [-7.613, -1.892, 15.577], [-11.173, 1.184, 15.978], [-7.084, 0.484, 16.636], [-4.436, 1.678, 15.65], [-10.551, -4.072, 15.641], [-7.73, -4.356, 15.495], [-17.073, -1.058, 18.018], [-21.486, -1.572, 17.822], [-25.454, -2.968, 18.088], [-20.447, 1.732, 17.988], [-18.31, -4.814, 17.733], [-22.119, -5.714, 17.555], [-15.014, -1.55, 21.455], [-19.143, -2.512, 21.384], [-23.137, -3.506, 21.371], [-18.136, 1.298, 21.499], [-22.222, 0.398, 21.546], [-20.118, -6.391, 21.421], [-12.865, -2.17, 24.991], [-16.908, -3.136, 24.991], [-20.951, -4.102, 24.991], [-15.898, 0.727, 24.991], [-19.941, -0.239, 24.991], [-23.984, -1.205, 24.991], [-17.582, -0.883, 28.493], [-21.625, -1.848, 28.493], [-25.668, -2.814, 28.493], [-20.614, 2.014, 28.493], [-18.593, -4.746, 28.493], [-22.636, -5.711, 28.493]]}, "work_of_adhesion_is_capped": "The calculated work to part is larger than the metal's own work of cohesion, so the work of adhesion is the latter. The work to part is the interface's, and a margin of under about 0.1 J/m² doesn't settle which would break first.", "notes_on_the_results": {"known_limit": "The work to part is the strained film's, while the metal's surface energy is the unstrained one. The contact angle, the cap on the work of adhesion and any interface energy therefore mix the two, and may be biased where the strain changes the film's area by over 5%, as it does in this cell. The size of that bias wasn't calculated. The size of a negative barrier is unsure. Such a value says only that this method finds no barrier, with r²SCAN+rVV10's Fermi level above even HSE06's bulk conduction edge. Electrons can then enter the ceramic and bend its bands over 1 to 3 nm, so the value depends on the depth at which it's read, which here is the middle of a thin slab. On TiO₂ and titanates, and less so on NaTaO₃ and WO₃, a negative value may come more from the line-up than from bending, as it depends on which atoms place the edge. Which atoms place the edge correctly wasn't established.", "warnings": ["The ceramic's top, from which the height is taken, is at its highest O, and 1.10 Å above the bare face's. Of the atoms in its outer 1 Å, 7 of 10 O have risen by 0.11 to 1.10 Å, 4 of 10 Ga have risen by 0.15 to 0.33 Å and 2 of 10 Ga have sunk by 0.12 to 0.26 Å. The rest have kept their heights within 0.1 Å.", "By PET-MAD's energies of known phases, these two would react, by 1.04 eV an atom. This is their contact before any new phase has grown."]}, "run_times": ["search of a film's placings with PET-MAD (124 atoms): 206 s on 16 vCPUs (AMD EPYC).", "r²SCAN+rVV10 relaxation of a slab, 5 runs (24 to 124 atoms): 57 to 1,761 s each on 16 vCPUs (Intel Xeon).", "r²SCAN+rVV10 levels of a slab (124 atoms): 121 s on 16 vCPUs (Intel Xeon)."]}